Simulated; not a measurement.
{"formula": "ZnBeTe2", "space_group": "Cm", "property": "orbital make-up of the electronic states", "method": {"name": "r²SCAN+rVV10, with Löwdin's projections of the states", "program": "our DFT code", "known_error": "In our tests on 61 crystals, our DFT code and VASP agreed within 0.05 eV on a centre and 1 point on a share nine times in ten, but another choice of orbitals often changes a share by 10 to 60% of itself, and typically moves a centre by 0.1 eV, or by 0.3 for an early metal's d and 0.7 for a metal's p."}, "notes": ["Our DFT code projects the states on free atoms' orbitals, made orthogonal by Löwdin's method, and our own script averages over energy, so counts and shares are approximate.", "A shell's centre is the mean energy of the middle 80% of its filled states, over all its element's atoms, and its marks are the means around their 10% and 90% points. Its count includes its share of the bonds, so a formally empty shell has one too.", "In our tests against measurement (in arXiv:1505.05245 and arXiv:2007.11150), r²SCAN put the d states of Zn and Cd 1.6 to 3.2 eV too high.", "Energies are from the valence-band top, and states are counted down to −17 eV. A shell may have gaps between its marks, so its centre is a mean and needn't be a level. Weight in a distant band can pull a mark far out, and the centre too.", "The shares of the highest filled and the lowest empty state are means over any states that are degenerate with them. Those within 0.3 eV can differ, since a flatter band nearby can outweigh that state.", "These states are calculated without spin–orbit coupling, which would split Te 5p.", "The remaining notes are on the crystal's structure and ground state.", "The gap in r²SCAN+rVV10 is typically 20 to 30% too narrow, by our tests.", "With spin–orbit coupling a gap in r²SCAN+rVV10 is usually too narrow, so it needn't be nearer the real one than the gap without."], "caution": "Some of these results are doubtful; see the notes after them.", "structure": {"cell": {"a": 15.374, "b": 4.125, "c": 7.168, "beta": 117.48}, "sites": [["Zn", "2a", 0, 0, 0], ["Zn", "2a", 0.2434, 0, 0.9112], ["Be", "2a", 0.4943, 0, 0.4907], ["Be", "2a", 0.7498, 0, 0.418], ["Te", "2a", 0.0524, 0, 0.7021], ["Te", "2a", 0.3114, 0, 0.3216], ["Te", "2a", 0.568, 0, 0.2485], ["Te", "2a", 0.8093, 0, 0.7967]], "relaxed_in": "r²SCAN+rVV10", "starting_structure": "a calculated one from the Alexandria database"}, "values": {"filled_shells": {"Zn 3d": {"electrons_per_atom": 10.0, "centre_eV": -7.06, "lower_mark_eV": -7.2, "upper_mark_eV": -6.9}, "Te 5s": {"electrons_per_atom": 1.6, "centre_eV": -11.37, "lower_mark_eV": -12.0, "upper_mark_eV": -8.4}, "Te 5p": {"electrons_per_atom": 4.6, "centre_eV": -2.78, "lower_mark_eV": -5.3, "upper_mark_eV": -1.0}}, "shares_within_0.3_eV_of_the_valence_band_top_percent": {"Te 5p": 92, "Zn 3d": 3, "the rest": 5}, "shares_within_0.3_eV_of_the_conduction_band_bottom_percent": {"Te 5p": 16, "Te 5s": 9, "the rest": 74}, "shares_of_the_highest_filled_state_percent": {"Te 5p": 94, "Zn 3d": 3, "the rest": 3}, "shares_of_the_lowest_empty_state_percent": {"Te 5p": 18, "Te 5s": 8, "the rest": 74}}, "ground_state": {"method": "r²SCAN+rVV10", "program": "our DFT code", "energy_above_hull_meV_per_atom": 27, "magnetic_order": "none"}, "notes_on_the_results": {"notes": ["The rest of the states lies in shells that aren't named, such as most elements' outer s, or in no orbital, as between the atoms. At the conduction-band bottom it is so large that the named shells are a poor description. Most metals' empty p shells aren't projected on, so their neighbours' counts and shares take in part of that weight."]}, "run_times": {"this_property": ["Our DFT code, r²SCAN+rVV10 single point with density of states (8 atoms, 196 k-points, 1,764-point k-mesh for the density of states): 53 s on 16 vCPUs (AMD EPYC)."]}}